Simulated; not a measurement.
{"property": "adsorption energy beyond DFT", "adsorbate": "SiMe3(NMe2)", "adsorbate_name": "(dimethylamino)trimethylsilane", "adsorbate_formula": "C5H15NSi", "surface": "bare TiN(100)", "series": ["Adsorption of trimethylsilyl compounds, Me3SiX, on bare TiN(100), changing the group X", "Adsorption of SiMe3(NMe2) on the bare (100) faces of cubic nitrides and carbides, changing the compound", "Adsorption of SiMe3(NMe2) on the metals, nitrides and oxides that meet in selective deposition, changing the surface"], "definition": "The energy of the slab with one adsorbate, less those of the relaxed clean slab and the free adsorbate, so that a negative one means binding. It has no zero-point, thermal or spin–orbit term.", "slab": "The slab was cut from the bulk crystal, with 4 atomic layers. The lowest 2 are held at the bulk's places. Its cell has 52 Ti and 52 N, and one adsorbate on one side, which is 0.86 per nm².", "structures": "A value beyond DFT is from single points on r²SCAN+rVV10's lattice and structures, and not at its own minimum. The structure with the adsorbate is the lowest found in which it stays whole, from poses that learned potentials proposed. Its N is bonded to 1 Ti of the surface.", "methods": {"RPA": "Exact exchange and the RPA's correlation on PBEsol's orbitals, with PAW, cutoffs of 570 eV for the orbitals and 200 eV for the response, and the DFT code's own corrections for that cutoff and for the mesh. It takes the whole slab, without spin, in a cell 26 Å high, with a shifted 2×2 mesh, and the free adsorbate in a box. The slab has Fermi–Dirac smearing of 0.1 eV.", "the functionals": "Plane-wave PAW DFT, with a dipole correction and Gaussian smearing of 0.2 eV, extrapolated to none. r²SCAN+rVV10 relaxed the slabs at a cutoff of 570 eV with a shifted 2×2 mesh, and their energies are single points with a Γ-centred 3×3 mesh. rev-vdW-DF2 and vdW-DF2 each relaxed the lowest structure and its references again, with no search of its own (so a looser form may be lower in it) and with the slab scaled to its own lattice, at 510 eV (570 for vdW-DF2). The free adsorbate is in a box, at Γ with 0.01 eV of smearing, relaxed from a conformer that the learned potential OrbMol chose. The DFT code's cutoffs are the middle of a smooth edge, and its single points have its search for lower electronic states. The slab's runs have no spin."}, "known_errors": {"beyond DFT": "This sort of face and adsorbate is unchecked against measurements. In tests of convergence alone, a finer mesh or a higher response cutoff moved the RPA by 0.01 eV (1%) on average.", "the functionals": "Against 5 measured energies of small molecules on RuO₂, IrO₂ and TiN, r²SCAN+rVV10 failed our check. It missed them by 0.47 eV on average (41% of their mean), mostly binding too strongly. The other methods' errors in the energies were 31% in rev-vdW-DF2, 17% in vdW-DF2 and 36% in RPBE. None of those adsorbates had Si. Against the RPA on its own structures, on Cu, Ru, Mo and TiN, r²SCAN+rVV10 bound molecules more strongly by 0.42 eV on average (44%, in 38 cases), and atoms and radicals by 0.45 eV (12%, in 17). rev-vdW-DF2 did so by 21% and 13%. In 70 random cases, two searches that were at least as thorough as this one differed by over 0.05 eV in five (by up to 1.2 eV, or about 50%), and in a sixth only one of them found a minimum with the molecule whole. So a lower structure is missed in a few per cent or more. In 25 cases, 1.3 to 2 times the area moved the energy by 0.02 eV on average (1%), and 0.19 at most. On ten metallic faces two more held layers moved CO's and O's energies by 0.06 eV on average (2%), and by 0.13 at most. "}, "adsorption_energy_eV": {"RPA": -0.91, "r²SCAN+rVV10": -1.21, "rev-vdW-DF2": -0.98, "vdW-DF2": -0.77}, "agreement": "All the methods agree on the sign.", "structure": {"about": "In Å, from the slab's nearest atom, with z along the outward normal.", "cell_ang": [[10.77, 0.0, 0.0], [0.0, 10.77, 0.0], [0.0, 0.0, 27.0]], "adsorbate": ["Si 1.26 -1.90 3.44", "C 0.06 -0.52 3.01", "H -0.82 -0.88 2.48", "H -0.29 0.00 3.91", "H 0.55 0.24 2.39", "C 0.68 -3.63 3.02", "H 0.56 -4.24 3.92", "H 1.42 -4.15 2.40", "H -0.28 -3.64 2.49", "C 1.53 -1.84 5.30", "H 2.24 -2.60 5.65", "H 0.58 -2.03 5.80", "H 1.88 -0.86 5.64", "C 3.82 -2.60 2.97", "N 2.81 -1.59 2.60", "C 3.36 -0.27 2.97", "H 3.49 -3.60 2.70", "H 4.05 -2.58 4.04", "H 4.75 -2.38 2.44", "H 2.67 0.52 2.70", "H 4.30 -0.12 2.43", "H 3.58 -0.21 4.04"], "nearest_atoms_of_the_slab": ["Ti 0.00 0.00 0.00", "Ti 0.83 -4.14 0.00", "Ti 2.50 -1.65 0.09", "N 4.58 -1.24 0.11", "N 2.91 -3.73 0.14", "N 2.08 0.43 0.14", "Ti 4.98 -3.32 -0.02", "Ti 4.15 0.84 -0.02", "N -2.07 -0.41 0.14", "N -1.24 -4.56 0.14", "N 0.41 -2.07 0.14", "N -0.41 2.08 0.15", "N 1.25 -6.21 0.15", "Ti -1.66 -2.49 -0.03", "N 7.05 -2.90 0.15", "N 6.22 1.25 0.15", "Ti 6.64 -0.83 -0.02", "Ti 1.66 2.49 -0.02", "Ti 3.32 -5.80 -0.02", "N 3.73 2.90 0.15", "N 5.39 -5.39 0.15"]}, "run_times": ["the RPA on PBEsol's orbitals, in the DFT code, 2 runs (104 to 126 atoms): 297 to 320 s each on one H200.", "the RPA on PBEsol's orbitals, for the free adsorbate, in the DFT code (22 atoms): 42 s on one H200."]}